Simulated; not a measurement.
{"formula": "ZrV(PO4)2", "space_group": "C2/m", "property": "relaxed structure and formation energy", "method": {"name": "r²SCAN+U (U = 1 eV on V)", "program": "dft", "known_error": "On oxides and halides with a U in our tests, it missed measured formation enthalpies by 0.03 eV per atom and volumes by 1% on average. Its competing phases and elements may have used one too. Put on one zero, their energies agreed within 0.13 meV per atom in nine of ten, but about one magnetic run in fifty ended in another state."}, "notes": ["A learned potential took the relaxation's first steps, and DFT finished it. No distortion of lower symmetry was looked for, except any that an order of spins or orbitals brings, so the crystal may be unstable against one.", "The hull is built from a list of measured and predicted phases of these elements, in the same method. Most of those were relaxed by a learned potential and then loosely by DFT, which in a few left the potential's cell as it was.", "The energies of the metals with a U, and of O₂, F₂ and Cl₂, each have a shift that is fitted to measured formation enthalpies.", "A label such as O1 counts that element's sites, in the structure's order.", "Through its 6 O, Zr shares edges with 2 V, and corners with 6 P. Through its 6 O, V shares edges with 2 Zr, and corners with 6 P. Through its 4 O, P shares corners with 3 Zr and 3 V.", "Our list of phases has no other structure of this formula, so none was compared.", "Its gap is called direct or indirect in the zone of the magnetic cell, which is twice as large as the crystal's primitive cell and folds its bands.", "In our tests on oxides, the gap in r²SCAN with a U missed measured ones by 0.5 eV on average, and was about as often too wide as too narrow.", "r²SCAN+U can choose the wrong magnetic order, or give one to a crystal that really has none."], "structure": {"cell": {"a": 8.161, "b": 5.363, "c": 6.537, "beta": 90.92}, "sites": [["Zr", "2a", 0, 0, 0], ["V", "2c", 0, 0, 0.5], ["P", "4i", 0.3502, 0, 0.7421], ["O", "4i", 0.2441, 0, 0.9347], ["O", "4i", 0.2528, 0, 0.5479], ["O", "8j", 0.0369, 0.2635, 0.2411]], "relaxed_in": "r²SCAN+U (U = 1 eV on V)", "before_relaxation": {"source": "a calculated one from the Alexandria database", "space_group": "C2/m", "cell": {"a": 8.297, "b": 5.399, "c": 6.704, "beta": 91.12}, "sites": [["Zr", "2a", 0, 0, 0], ["V", "2c", 0, 0, 0.5], ["P", "4i", 0.3479, 0, 0.7443], ["O", "4i", 0.2415, 0, 0.9321], ["O", "4i", 0.2521, 0, 0.5523], ["O", "8j", 0.0399, 0.2634, 0.2384]]}}, "values": {"formation_energy_eV_per_atom": -2.823, "energy_above_hull_meV_per_atom": 44, "band_gap_eV": 1.42, "gap_is_direct": false, "least_direct_gap_eV": 1.48, "density_g_per_cm3": 3.86, "volume_Å3_per_atom": 11.92, "magnetic_order": "antiferromagnetic", "kind_of_order_is_decided_in_this_method": true, "net_moment_μB_per_formula_unit": 0.0, "dimensions_of_bonding": 3, "is_polar": false, "nearest_neighbours_Å": {"P–O": 1.49, "Zr–O": 2.04, "V–O": 2.08}, "neighbours": {"Zr": "6 O (2 at 2.04 and 4 at 2.13 Å) [ZrO₆ octahedron, angles 83 to 97°]", "V": "6 O (2 at 2.08 and 4 at 2.23 Å) [VO₆ octahedron, angles 79 to 101°]", "P": "4 O (1 at 1.49, 1 at 1.54 and 2 at 1.57 Å)", "O1": "1 P at 1.54 Å and 1 Zr at 2.04 Å (P–O–Zr 137°)", "O2": "1 P at 1.49 Å and 1 V at 2.08 Å (P–O–V 130°)", "O3": "1 P at 1.57 Å, 1 Zr at 2.13 Å and 1 V at 2.23 Å"}, "shortest_distances_of_other_pairs_Å": {"Zr–V": 3.27}, "lowest_mixture_of_other_formulas": [{"formula": "Zr2O(PO4)2", "space_group": "Cmce", "share_of_atoms": 0.542, "formation_energy_eV_per_atom": -3.191, "structure_is_from": "the Materials Project"}, {"formula": "VPO4", "space_group": "Cmcm", "share_of_atoms": 0.333, "formation_energy_eV_per_atom": -2.574, "structure_is_from": "the Materials Project"}, {"formula": "V2O(PO4)", "space_group": "I4_1/amd", "share_of_atoms": 0.111, "formation_energy_eV_per_atom": -2.524, "structure_is_from": "the Materials Project"}, {"formula": "P", "share_of_atoms": 0.014}], "energy_above_that_mixture_meV_per_atom": 44}, "notes_on_the_results": {"notes": ["The formation energy is relative to ω-Zr (not its usual form), V's fitted energy, black P (measured enthalpies usually start from red P or else from white P, which lies higher) and O₂'s fitted energy.", "Occupations of the d shells' natural orbitals, out of 1 for each spin, with U = 1 eV on V: V, majority 0.99 × 2, 0.94, 0.14, 0.11 and minority 0.12, 0.09, 0.03 × 2, 0.02."]}, "run_times": {"relaxation_and_ground_state": ["The learned potential PET-OMat, first guess at the structure, which DFT may not use (12 atoms): 12 s on 4 vCPUs (AMD EPYC).", "r²SCAN+U single point, 10 runs: from 8 s (12 atoms, 60 k-points, light settings) to 19 s (24 atoms, 36 k-points, spin-polarised, light settings) on 4 vCPUs (AMD EPYC), summing to 2.2 min.", "r²SCAN+U single point, 5 runs (spin-polarised): from 6 s (24 atoms, 48 k-points, light settings) to 29 s (24 atoms, 150 k-points) on 16 vCPUs (AMD EPYC), summing to 77 s.", "r²SCAN+U relaxation (12 atoms, 60 k-points, spin-polarised, 7 steps): 13 s on 16 vCPUs (AMD EPYC).", "r²SCAN+U single point with band energies, 3 runs (24 atoms, 150 k-points, spin-polarised): from 27 s (bands at 15 k-points) to 53 s (bands at 155 k-points) on 16 vCPUs (AMD EPYC), summing to 2.1 min.", "Together these used 67 vCPU-minutes."]}}